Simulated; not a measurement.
{"formula": "Tl2Hg2UI6", "space_group": "C2/m", "property": "magnetic ground state among collinear orders", "method": {"name": "r²SCAN+rVV10", "program": "dft", "known_error": "On compounds of Ce, Yb and the actinides in our tests, it told rightly whether a magnet has a net moment or is an antiferromagnet in 29 of 41, and gave moments to 30 of 43 that have no magnetic order. Its competing phases and elements may have used any of our builds. Put on one zero, their energies agreed within 0.13 meV per atom in nine of ten, but about one magnetic run in fifty ended in another state."}, "notes": ["The moments are spins alone, and a site's is that within a sphere whose radius is about 0.4 of its atom's shortest bond.", "A label such as I2 counts that element's sites, in the structure's order.", "The values with spin–orbit coupling rest on a further run, with no atom moved and the spins started along c. All the others leave it out. A small change in an actinide's spin doesn't show that the coupling matters little.", "A partly filled 5f shell has several states in r²SCAN, and a calculation can end in one that is up to 0.1 eV per atom above the lowest, with another gap and another ranking of the magnetic orders.", "The moments on uranium are the spins alone, without the orbital moment, which opposes the spin and is usually as large or larger. The real moments on uranium, and their order, may be quite different, or they may vanish.", "r²SCAN puts the filled 5f levels of uranium too high and the empty ones too low, so the real gap may be much wider than r²SCAN's, as it was by 1.5 to 2 eV in our tests of three dioxides."], "caution": "Some of these results are doubtful; see the notes after them.", "values": {"magnetic_order": "antiferromagnetic", "kind_of_order_is_decided_in_this_method": true, "net_moment_μB_per_formula_unit": 0.0, "site_moments_μB": {"U": [2.11, -2.11], "I2": [0.03, -0.03]}, "with_spin_orbit": {"sizes_of_spin_moments_μB": {"U": 1.98}}, "without_it_on_the_same_k_points": {"sizes_of_spin_moments_μB": {"U": 2.11}}, "list_of_orders": [{"order": "the ground state's order (spins opposed in none of the U–U pairs at 7.69 Å, none at 8.36 Å and all at 8.86 Å)", "energy_meV_per_magnetic_atom": -1.8}, {"order": "spins opposed in all of the U–U pairs at 7.69 Å, all at 8.36 Å and half at 8.86 Å", "energy_meV_per_magnetic_atom": -1.0}, {"order": "spins opposed in none of the U–U pairs at 7.69 Å, all at 8.36 Å and none at 8.86 Å", "energy_meV_per_magnetic_atom": -1.0}, {"order": "spins opposed in none of the U–U pairs at 7.69 Å, all at 8.36 Å and all at 8.86 Å", "energy_meV_per_magnetic_atom": -0.8}, {"order": "parallel spins", "energy_meV_per_magnetic_atom": 0}]}, "structure": {"cell": {"a": 7.689, "b": 15.975, "c": 8.709, "beta": 119.07}, "sites": [["Tl", "4g", 0, 0.3218, 0], ["Hg", "4h", 0, 0.1792, 0.5], ["U", "2a", 0, 0, 0], ["I", "4i", 0.2204, 0, 0.7915], ["I", "8j", 0.2694, 0.1339, 0.241]], "relaxed_in": "r²SCAN+rVV10", "starting_structure": "a calculated one from the Alexandria database"}, "ground_state": {"method": "r²SCAN+rVV10", "program": "dft", "energy_above_hull_meV_per_atom": 108}, "notes_on_the_results": {"notes": ["By their coarse meshes of k-points, the list's energies can be several meV off.", "The crystal's relaxation moved far from the starting structure.", "The crystal's strongest bonds, judged by their lengths, formed layers before its relaxation, and now form a three-dimensional network.", "Spins are parallel out to 8.71 Å, and opposed in all of the U–U pairs at 8.86 Å and in all at 11.04 Å. The spins form alternating (010) layers, 8.0 Å apart. With its spins parallel, the net moment is 2.00 μB per formula unit, which counts the spin outside the spheres too. The spins lie 7.7 Å or more apart and hardly couple, so they would be paramagnetic at all but the lowest temperatures.", "This is the lowest state found from 11 collinear starts. The list's distances and energies, per U, are from rougher runs with fewer k-points, on the structure relaxed from parallel spins. With the full k-points, and relaxed only where that promised a gain, this state lies 1.8 meV per U below parallel spins. Relaxing this order promised next to no gain, so its structure is the one to which the parallel start relaxed. The list leaves out further states, from −0.8 up.", "The ground state's band edges weren't searched for again with spin–orbit coupling, so its gap with that may be too wide."]}}